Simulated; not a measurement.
{"material": "amorphous B₁O₁.₀₉N₀.₂₇ on monolayer MoS₂", "family": "amorphous insulators on monolayer channels", "design": {"channel": "MoS2", "host": "B", "guest": null, "share": 0.5, "nitrogen": 0.2}, "what": "one periodic stack of amorphous B₁O₁.₀₉N₀.₂₇ and monolayer MoS₂, with two interfaces", "formula": "Mo12B64H8N18O73S24", "method": "A stack is periodic, with one perfect trigonal prismatic sheet of 12 formula units between the two faces of a film of the insulator. The film was melted and quenched alone by the learned potential PET-MAD, with every mass set to 25 u, and four hydrogens on each face, which extra anions balance (two H₂O in an oxide). Restraints kept it within 21 Å, the anions apart, and each hydrogen on an anion near its face. That potential, with D3's dispersion, laid the sheet on the film and set the stack's height. Then r²SCAN+rVV10 relaxed its atoms for up to about eight steps at Γ, and r²SCAN at one other k-point lined up the sheet and the film's middle by the potentials at their atoms. The insulator's edges are medians over 6 cells of the glass alone, which PET-MAD quenched and r²SCAN relaxed. They are from PBE0 with 1/ε∞ of exact exchange, in one snapshot of PET-MAD's zero-point and 300 K vibrations. The sheet is cut from the 2H crystal, as r²SCAN+rVV10 relaxes that. Its edges are the free sheet's in HSE06, each moved as spin–orbit coupling moves r²SCAN's. The code is our DFT code, but for the crystal, the spin–orbit shifts and the glass's ε∞, which are VASP's.", "check_against_measurements": {"summary": "This method failed its check, against 20 barriers for holes by photoemission on MoS₂ and WS₂ of one or more layers. A change of insulator was 1.31 eV off (root mean square), where 0.5 was allowed and predicting no change gives 1.28. The values were 1.0 eV off, and the worst, one each of TiO₂ and ZnO, 2.5 eV. Three changes of channel on silica were 0.95 eV off, against 0.57. Six conduction edges by internal photoemission were from 0.4 eV too low to 1.4 eV too high. These figures are from before hydrogen was tethered to the anions in the melt. The channel's gap, which the barrier for electrons subtracts, is unchecked, as are the density, the permittivity and the bonds.", "properties": {}}, "caveats": ["The barriers rest on the dipoles of the film's faces, which the potential and the assumed amount of hydrogen set, and the standard errors leave that out. The potential feels no long-range field, and nothing keeps a film unpolarised. So a stack's barriers are for the film's middle, between faces whose own can differ by 2 eV. An insulator that is grown on a sheet may meet it quite differently, and its screening of the sheet's gap isn't included.", "A stack has a gap if r²SCAN gives it over 0.3 eV at its one k-point. The others are averaged in, and the mean is unsound if they are the majority.", "By our own rule, a cell is partly crystallised if its cations' strongest Bragg peak is over half a perfect crystal's. Glassy ones have 0.15 to 0.4 of it, and some lie between.", "The hybrid's gaps of these glasses can miss those of real films by about 2 eV either way. Silica's is 9.9 eV against a measured 8.9 (Afanas'ev and Stesmans, 2000).", "The quick quench leaves defects in some films, such as molecules of water, or silicon with under four anions."], "this_stack": {"electron_barrier_ev": 2.836, "hole_barrier_ev": 3.447, "r2scan_gap_at_one_k_point_ev": 0.532}, "mean_of_all_stacks": {"electron_barrier_ev": 3.092, "hole_barrier_ev": 3.188, "percent_with_a_gap": 93.75}, "partly_crystallised": false, "strongest_bragg_peak_of_the_cations": 0.137, "closest_pair_across_without_hydrogen": {"atoms": "S–O", "angstrom": 3.12}, "hydrogens_on_no_anion": 0, "quench_ps": 15.0, "structure_from_learned_potential": {"lattice_angstrom": [[11.0, 0.0, 0.0], [-5.5, 9.526, 0.0], [0.0, 0.0, 28.07]], "sites_fractional": [["Mo", 0.1612, 0.6663, 0.0568], ["S", 0.8289, 0.3328, 0.0012], ["S", 0.8273, 0.3327, 0.1119], ["Mo", 0.3279, 0.9988, 0.0565], ["S", 0.9952, 0.6666, 0.0011], ["S", 0.9946, 0.6663, 0.1119], ["Mo", 0.1605, 0.1654, 0.0571], ["S", 0.8285, 0.8334, 0.0012], ["S", 0.8282, 0.833, 0.112], ["Mo", 0.3278, 0.4996, 0.0573], ["S", 0.9939, 0.1661, 0.0018], ["S", 0.9938, 0.1659, 0.1125], ["Mo", 0.4942, 0.8329, 0.0568], ["S", 0.1615, 0.499, 0.002], ["S", 0.161, 0.4999, 0.1124], ["Mo", 0.4943, 0.3314, 0.0564], ["S", 0.1612, 0.9995, 0.0015], ["S", 0.1614, 0.9987, 0.1122], ["Mo", 0.661, 0.6666, 0.0565], ["S", 0.3273, 0.3327, 0.0019], ["S", 0.3282, 0.3326, 0.1123], ["Mo", 0.8275, 0.9993, 0.0568], ["S", 0.493, 0.6658, 0.0019], ["S", 0.4947, 0.667, 0.1123], ["Mo", 0.6613, 0.1657, 0.0563], ["S", 0.3279, 0.8324, 0.0012], ["S", 0.3278, 0.8332, 0.1121], ["Mo", 0.8292, 0.4996, 0.0563], ["S", 0.4943, 0.1651, 0.0009], ["S", 0.4947, 0.1652, 0.1117], ["Mo", 0.9947, 0.8324, 0.0566], ["S", 0.6613, 0.4994, 0.001], ["S", 0.6618, 0.4989, 0.1112], ["Mo", 0.9943, 0.3325, 0.057], ["S", 0.6612, 0.9987, 0.0012], ["S", 0.6612, 0.0001, 0.112], ["O", 0.8433, 0.0108, 0.7093], ["O", 0.7907, 0.5941, 0.4718], ["O", 0.3675, 0.4034, 0.6291], ["N", 0.6533, 0.9841, 0.3444], ["B", 0.369, 0.3725, 0.8724], ["B", 0.8668, 0.4142, 0.2815], ["B", 0.0357, 0.3357, 0.6632], ["N", 0.4018, 0.2858, 0.3638], ["O", 0.2527, 0.5097, 0.5907], ["B", 0.6204, 0.865, 0.5563], ["O", 0.1718, 0.3889, 0.3783], ["O", 0.9297, 0.7318, 0.2598], ["B", 0.6942, 0.4678, 0.4544], ["O", 0.5346, 0.4289, 0.2899], ["O", 0.8412, 0.2883, 0.2995], ["O", 0.2919, 0.9271, 0.6241], ["N", 0.4941, 0.4721, 0.8443], ["B", 0.1901, 0.3801, 0.3296], ["O", 0.9129, 0.2476, 0.6869], ["B", 0.1812, 0.8739, 0.8678], ["O", 0.1475, 0.6983, 0.6946], ["O", 0.5863, 0.2917, 0.5301], ["B", 0.6905, 0.7434, 0.6865], ["N", 0.4288, 0.9945, 0.6982], ["O", 0.5467, 0.6696, 0.8964], ["N", 0.2786, 0.4238, 0.8887], ["B", 0.6407, 0.9578, 0.3959], ["O", 0.9938, 0.9801, 0.4277], ["B", 0.5371, 0.6194, 0.8517], ["O", 0.6276, 0.5441, 0.7704], ["B", 0.4351, 0.3392, 0.6197], ["B", 0.5376, 0.43, 0.2378], ["B", 0.9451, 0.2584, 0.3098], ["B", 0.4109, 0.9468, 0.8218], ["O", 0.5545, 0.8075, 0.5149], ["B", 0.6602, 0.4476, 0.312], ["O", 0.1258, 0.7676, 0.5665], ["B", 0.8514, 0.0507, 0.5292], ["O", 0.1455, 0.945, 0.4825], ["O", 0.9861, 0.1262, 0.8158], ["N", 0.1543, 0.9758, 0.8817], ["O", 0.3264, 0.6129, 0.5135], ["O", 0.3182, 0.9711, 0.5404], ["O", 0.7271, 0.7783, 0.7387], ["B", 0.5236, 0.1898, 0.7741], ["O", 0.2151, 0.9069, 0.2917], ["B", 0.4654, 0.6687, 0.5055], ["B", 0.2272, 0.4946, 0.8603], ["B", 0.5983, 0.8571, 0.8087], ["B", 0.9, 0.6002, 0.4983], ["O", 0.7181, 0.3557, 0.4587], ["N", 0.7851, 0.9868, 0.4042], ["B", 0.1395, 0.5713, 0.698], ["O", 0.9975, 0.5806, 0.4742], ["B", 0.534, 0.7903, 0.6367], ["B", 0.9034, 0.7267, 0.6635], ["O", 0.088, 0.4852, 0.5309], ["B", 0.6424, 0.6728, 0.7749], ["O", 0.4978, 0.8849, 0.8205], ["O", 0.3275, 0.2016, 0.2818], ["B", 0.2956, 0.1576, 0.3824], ["O", 0.6753, 0.0708, 0.688], ["O", 0.3194, 0.8966, 0.8575], ["O", 0.6537, 0.4307, 0.3596], ["B", 0.5777, 0.9833, 0.3029], ["O", 0.6062, 0.1363, 0.5847], ["O", 0.0818, 0.1457, 0.8975], ["N", 0.111, 0.2831, 0.6376], ["N", 0.5018, 0.2738, 0.6114], ["O", 0.5394, 0.9353, 0.427], ["N", 0.5853, 0.7174, 0.8113], ["B", 0.5493, 0.435, 0.8039], ["B", 0.1905, 0.1122, 0.887], ["O", 0.3051, 0.7651, 0.4103], ["O", 0.3626, 0.9668, 0.4588], ["B", 0.387, 0.9177, 0.6527], ["B", 0.1806, 0.7077, 0.3854], ["O", 0.5321, 0.3037, 0.7977], ["O", 0.0958, 0.4407, 0.4493], ["O", 0.0734, 0.4747, 0.6635], ["B", 0.1997, 0.5621, 0.7819], ["N", 0.1436, 0.5513, 0.8778], ["B", 0.6876, 0.117, 0.5525], ["O", 0.4448, 0.9669, 0.3079], ["B", 0.6774, 0.2802, 0.5], ["B", 0.3538, 0.9782, 0.2776], ["B", 0.1166, 0.6394, 0.8477], ["B", 0.1125, 0.0183, 0.4519], ["B", 0.9894, 0.6889, 0.5804], ["O", 0.3291, 0.3921, 0.4607], ["O", 0.2598, 0.5103, 0.812], ["O", 0.6256, 0.9906, 0.2577], ["O", 0.1311, 0.7869, 0.3652], ["O", 0.0808, 0.3531, 0.2995], ["B", 0.5755, 0.0955, 0.7068], ["B", 0.2443, 0.8884, 0.5787], ["O", 0.6121, 0.2091, 0.7366], ["B", 0.3972, 0.1867, 0.2445], ["B", 0.5622, 0.2336, 0.5762], ["O", 0.0407, 0.019, 0.6329], ["B", 0.8737, 0.984, 0.441], ["O", 0.5924, 0.5553, 0.2173], ["B", 0.3808, 0.3206, 0.3124], ["O", 0.5917, 0.7804, 0.5955], ["B", 0.1912, 0.9081, 0.3398], ["N", 0.7345, 0.9665, 0.789], ["O", 0.7353, 0.1996, 0.5118], ["O", 0.8924, 0.6143, 0.5461], ["O", 0.0801, 0.7321, 0.8646], ["O", 0.5264, 0.6027, 0.4827], ["B", 0.5326, 0.3817, 0.3869], ["O", 0.8321, 0.0516, 0.872], ["B", 0.0714, 0.142, 0.636], ["B", 0.981, 0.1149, 0.8666], ["N", 0.5596, 0.4379, 0.4344], ["O", 0.2003, 0.8989, 0.74], ["O", 0.1325, 0.1793, 0.4884], ["B", 0.109, 0.2145, 0.5346], ["B", 0.8007, 0.0392, 0.3556], ["B", 0.9036, 0.5997, 0.2641], ["B", 0.7748, 0.9274, 0.7461], ["O", 0.4822, 0.3025, 0.2164], ["B", 0.2237, 0.5344, 0.5465], ["O", 0.2239, 0.0308, 0.3621], ["B", 0.2375, 0.3777, 0.6039], ["O", 0.3092, 0.3971, 0.3107], ["N", 0.7275, 0.0117, 0.5579], ["N", 0.7746, 0.4754, 0.2828], ["B", 0.1251, 0.4664, 0.4021], ["O", 0.9487, 0.6854, 0.6259], ["B", 0.0604, 0.5036, 0.4848], ["O", 0.246, 0.151, 0.4305], ["O", 0.8457, 0.9822, 0.4882], ["B", 0.4722, 0.4787, 0.4594], ["N", 0.3322, 0.2317, 0.8813], ["B", 0.1084, 0.7877, 0.7131], ["B", 0.274, 0.9574, 0.4943], ["B", 0.2447, 0.256, 0.4601], ["O", 0.574, 0.7506, 0.6781], ["O", 0.917, 0.1354, 0.3319], ["B", 0.3435, 0.9752, 0.7398], ["O", 0.1339, 0.6314, 0.7988], ["B", 0.4, 0.8891, 0.4312], ["N", 0.9825, 0.5279, 0.2572], ["O", 0.977, 0.771, 0.7049], ["O", 0.3941, 0.062, 0.2376], ["O", 0.7704, 0.7142, 0.6597], ["O", 0.9734, 0.1584, 0.5477], ["B", 0.8135, 0.1157, 0.6945], ["N", 0.4172, 0.0444, 0.7848], ["O", 0.2039, 0.5408, 0.7343], ["O", 0.1093, 0.5668, 0.3781], ["B", 0.8423, 0.0502, 0.8224], ["O", 0.4406, 0.8362, 0.637], ["O", 0.2223, 0.2959, 0.5602], ["H", 0.6002, 0.5522, 0.183], ["H", 0.0277, 0.7992, 0.2547], ["H", 0.7126, 0.9903, 0.2557], ["H", 0.0822, 0.5536, 0.2512], ["H", 0.1322, 0.5569, 0.9133], ["H", 0.4015, 0.2024, 0.8712], ["H", 0.587, 0.7697, 0.8989], ["H", 0.2222, 0.3775, 0.9182]]}, "structure_after_r2scan": {"lattice_angstrom": [[11.0, 0.0, 0.0], [-5.5, 9.526, 0.0], [0.0, 0.0, 28.07]], "sites_fractional": [["Mo", 0.1276, 0.7027, 0.0578], ["S", 0.7948, 0.369, 0.0023], ["S", 0.7937, 0.3694, 0.1138], ["Mo", 0.2937, 0.0356, 0.0576], ["S", 0.9614, 0.7028, 0.0017], ["S", 0.961, 0.7028, 0.1133], ["Mo", 0.1276, 0.2026, 0.0581], ["S", 0.7946, 0.8699, 0.0017], ["S", 0.7947, 0.8692, 0.1133], ["Mo", 0.2947, 0.5358, 0.0581], ["S", 0.9608, 0.2035, 0.0028], ["S", 0.9607, 0.2021, 0.1138], ["Mo", 0.4608, 0.8695, 0.0582], ["S", 0.1276, 0.5353, 0.0026], ["S", 0.1282, 0.5364, 0.1137], ["Mo", 0.4604, 0.3685, 0.0577], ["S", 0.1275, 0.0366, 0.0019], ["S", 0.1273, 0.0353, 0.1134], ["Mo", 0.6281, 0.7035, 0.0576], ["S", 0.2942, 0.369, 0.0022], ["S", 0.2946, 0.3689, 0.1137], ["Mo", 0.7942, 0.0358, 0.0579], ["S", 0.4608, 0.7035, 0.0027], ["S", 0.4615, 0.7028, 0.1136], ["Mo", 0.6275, 0.2025, 0.0579], ["S", 0.2942, 0.869, 0.002], ["S", 0.2937, 0.8694, 0.1136], ["Mo", 0.795, 0.5361, 0.0577], ["S", 0.4608, 0.2022, 0.0019], ["S", 0.4599, 0.2015, 0.1131], ["Mo", 0.961, 0.8693, 0.0575], ["S", 0.6276, 0.5358, 0.0021], ["S", 0.628, 0.5364, 0.1128], ["Mo", 0.9607, 0.3692, 0.0584], ["S", 0.6273, 0.0356, 0.0023], ["S", 0.6277, 0.0362, 0.1137], ["O", 0.7943, 0.9888, 0.7166], ["O", 0.8668, 0.6158, 0.4617], ["O", 0.3681, 0.35, 0.6389], ["N", 0.7085, 0.0025, 0.3437], ["B", 0.2821, 0.3319, 0.8694], ["B", 0.9419, 0.4245, 0.2841], ["B", 0.0245, 0.3083, 0.6565], ["N", 0.4667, 0.2782, 0.3651], ["O", 0.2918, 0.494, 0.5998], ["B", 0.6631, 0.8707, 0.5565], ["O", 0.2266, 0.3904, 0.3838], ["O", 0.989, 0.7319, 0.2543], ["B", 0.7641, 0.4815, 0.4547], ["O", 0.61, 0.4457, 0.296], ["O", 0.9175, 0.2997, 0.3028], ["O", 0.2544, 0.9193, 0.6257], ["N", 0.4104, 0.4341, 0.8427], ["B", 0.258, 0.3863, 0.3358], ["O", 0.9007, 0.2112, 0.6778], ["B", 0.1027, 0.8475, 0.8657], ["O", 0.0873, 0.6593, 0.6792], ["O", 0.6286, 0.2907, 0.5346], ["B", 0.6452, 0.7338, 0.6888], ["N", 0.4032, 0.9864, 0.6962], ["O", 0.4482, 0.627, 0.895], ["N", 0.1884, 0.3824, 0.8831], ["B", 0.6929, 0.9698, 0.3948], ["O", 0.0412, 0.977, 0.4215], ["B", 0.4508, 0.5807, 0.8504], ["O", 0.5615, 0.5131, 0.7725], ["B", 0.4417, 0.2962, 0.6242], ["B", 0.6133, 0.4611, 0.2442], ["B", 0.0147, 0.2599, 0.3114], ["B", 0.3406, 0.918, 0.8224], ["O", 0.6373, 0.7835, 0.519], ["B", 0.732, 0.4496, 0.3162], ["O", 0.079, 0.8262, 0.566], ["B", 0.895, 0.0524, 0.5233], ["O", 0.1875, 0.9206, 0.4705], ["O", 0.9066, 0.0941, 0.8193], ["N", 0.0577, 0.9318, 0.8849], ["O", 0.4034, 0.5992, 0.5259], ["O", 0.3156, 0.9524, 0.5433], ["O", 0.6657, 0.7522, 0.7417], ["B", 0.4674, 0.1643, 0.7755], ["O", 0.2781, 0.9318, 0.2849], ["B", 0.5385, 0.6456, 0.515], ["B", 0.1458, 0.4596, 0.8544], ["B", 0.5216, 0.8223, 0.8103], ["B", 0.9622, 0.6125, 0.4943], ["O", 0.7937, 0.3802, 0.4702], ["N", 0.8344, 0.9904, 0.4025], ["B", 0.0963, 0.5423, 0.6876], ["O", 0.0758, 0.6093, 0.4758], ["B", 0.5147, 0.8048, 0.6352], ["B", 0.8587, 0.7194, 0.657], ["O", 0.1673, 0.5252, 0.5358], ["B", 0.5745, 0.6413, 0.7766], ["O", 0.4188, 0.8455, 0.8247], ["O", 0.3921, 0.2261, 0.2816], ["B", 0.3557, 0.1505, 0.3818], ["O", 0.6565, 0.0836, 0.6893], ["O", 0.2462, 0.8827, 0.8566], ["O", 0.7196, 0.4122, 0.3625], ["B", 0.6378, 0.0062, 0.3013], ["O", 0.6366, 0.1198, 0.5848], ["O", 0.9985, 0.1097, 0.9014], ["N", 0.1135, 0.2622, 0.6362], ["N", 0.5116, 0.2356, 0.6126], ["O", 0.593, 0.947, 0.4268], ["N", 0.5101, 0.683, 0.8111], ["B", 0.4768, 0.4013, 0.8048], ["B", 0.1053, 0.0722, 0.8886], ["O", 0.3561, 0.7826, 0.4094], ["O", 0.4198, 0.9539, 0.4712], ["B", 0.3609, 0.9167, 0.6503], ["B", 0.239, 0.7126, 0.3816], ["O", 0.4634, 0.2711, 0.7995], ["O", 0.1714, 0.4637, 0.4552], ["O", 0.0508, 0.4431, 0.6529], ["B", 0.1349, 0.5358, 0.7754], ["N", 0.0639, 0.5202, 0.8698], ["B", 0.74, 0.1255, 0.5567], ["O", 0.5042, 0.9886, 0.3046], ["B", 0.7426, 0.3031, 0.5109], ["B", 0.4183, 0.005, 0.2731], ["B", 0.0453, 0.6129, 0.839], ["B", 0.1602, 0.0018, 0.4426], ["B", 0.962, 0.6999, 0.576], ["O", 0.3882, 0.3794, 0.4599], ["O", 0.1869, 0.479, 0.8066], ["O", 0.6905, 0.0188, 0.2567], ["O", 0.1946, 0.7783, 0.351], ["O", 0.1536, 0.3476, 0.3028], ["B", 0.5464, 0.0906, 0.7083], ["B", 0.2151, 0.8986, 0.5793], ["O", 0.5675, 0.1938, 0.7406], ["B", 0.4667, 0.2183, 0.2441], ["B", 0.5902, 0.2162, 0.5783], ["O", 0.9989, 0.99, 0.631], ["B", 0.9234, 0.9819, 0.4379], ["O", 0.671, 0.5911, 0.2274], ["B", 0.45, 0.3336, 0.3164], ["O", 0.5965, 0.8171, 0.5981], ["B", 0.2543, 0.9101, 0.333], ["N", 0.6577, 0.9349, 0.7915], ["O", 0.813, 0.2381, 0.5261], ["O", 0.9259, 0.5994, 0.5414], ["O", 0.0096, 0.7068, 0.8547], ["O", 0.5885, 0.5673, 0.4937], ["B", 0.5975, 0.3698, 0.3891], ["O", 0.7506, 0.026, 0.8751], ["B", 0.054, 0.1176, 0.6348], ["B", 0.8993, 0.0828, 0.8702], ["N", 0.6233, 0.4306, 0.4352], ["O", 0.1667, 0.8574, 0.7316], ["O", 0.1851, 0.1747, 0.4892], ["B", 0.151, 0.2122, 0.533], ["B", 0.8536, 0.0441, 0.3541], ["B", 0.9688, 0.6029, 0.2625], ["B", 0.7114, 0.9017, 0.7508], ["O", 0.5544, 0.3394, 0.2192], ["B", 0.2882, 0.5366, 0.5551], ["O", 0.2863, 0.0199, 0.3634], ["B", 0.2548, 0.3516, 0.6097], ["O", 0.3878, 0.4184, 0.3218], ["N", 0.77, 0.0144, 0.5507], ["N", 0.8481, 0.4838, 0.2869], ["B", 0.189, 0.4761, 0.4071], ["O", 0.8786, 0.6724, 0.6143], ["B", 0.1383, 0.5334, 0.4893], ["O", 0.2915, 0.1415, 0.4281], ["O", 0.9006, 0.9781, 0.4853], ["B", 0.5315, 0.4577, 0.4635], ["N", 0.2459, 0.1921, 0.8803], ["B", 0.0695, 0.7588, 0.7023], ["B", 0.3057, 0.9402, 0.4953], ["B", 0.2947, 0.245, 0.4602], ["O", 0.5357, 0.7519, 0.6773], ["O", 0.9747, 0.1301, 0.3304], ["B", 0.3072, 0.9497, 0.7359], ["O", 0.0668, 0.6045, 0.7902], ["B", 0.4532, 0.8949, 0.4344], ["N", 0.0501, 0.5337, 0.2566], ["O", 0.9451, 0.7585, 0.6952], ["O", 0.4654, 0.0956, 0.2351], ["O", 0.7267, 0.7084, 0.6613], ["O", 0.0137, 0.1669, 0.5404], ["B", 0.7862, 0.1001, 0.6951], ["N", 0.3647, 0.0149, 0.7823], ["O", 0.1508, 0.5186, 0.728], ["O", 0.1708, 0.5703, 0.3802], ["B", 0.7622, 0.0219, 0.8257], ["O", 0.4136, 0.8395, 0.6305], ["O", 0.2543, 0.2835, 0.5636], ["H", 0.6689, 0.594, 0.1928], ["H", 0.0831, 0.7985, 0.2442], ["H", 0.7785, 0.0206, 0.2547], ["H", 0.1445, 0.5566, 0.2441], ["H", 0.0478, 0.5253, 0.905], ["H", 0.317, 0.1629, 0.8721], ["H", 0.4836, 0.7263, 0.898], ["H", 0.1285, 0.335, 0.9119]]}, "definitions": "The barrier for holes is the channel's valence edge less the insulator's, and that for electrons is the insulator's conduction edge less the channel's. By our own rule, the glass's valence edge passes over one filled level for every 20 anions, which in oxides usually puts it 0.2 to 0.7 eV under the highest, and with nitrogen can put it further. Its conduction edge passes over up to as many empty levels that are spread over fewer than ten atoms.", "run_times": ["r²SCAN and HSE06 on the channel in our DFT code, 2 runs (3 to 12 atoms): 8 to 30 s each on 16 vCPUs (AMD EPYC, Intel Xeon).", "melt, quench and vibrations of the glass with PET-MAD, 6 runs (137 atoms): 1,628 to 3,449 s each on 4 vCPUs (AMD EPYC, Intel Xeon).", "r²SCAN relaxation of the glass in our DFT code, 6 runs (137 atoms): 357 to 791 s each on 16 vCPUs (AMD EPYC, Intel Xeon).", "levels of the glass in our DFT code, once with HSE06 and twice with dielectric-dependent PBE0, 6 runs (137 atoms): 206 to 301 s each on 16 vCPUs (AMD EPYC).", "melt and quench of the film with PET-MAD, 16 runs (163 atoms): 1,850 to 3,178 s each on 4 vCPUs (AMD EPYC).", "relaxation of the sheet on the film with PET-MAD and D3, 16 runs (199 atoms): 278 to 2,195 s each on 4 vCPUs (AMD EPYC, Intel Xeon).", "r²SCAN+rVV10 relaxation of the stack in our DFT code, 16 runs (199 atoms): 59 to 230 s each on 16 vCPUs (AMD EPYC, Intel Xeon)."]}